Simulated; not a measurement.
{"formula": "BeH2", "space_group": "Ibam", "property": "the elastic constants, and the bulk, shear and Young's moduli", "method": {"name": "small strains, starting from the crystal as relaxed in LAK", "program": "VASP 6.6.1", "run_in": "LAK", "as_run": ["VASP strained the relaxed crystal, in LAK."], "by_quantity": ["bulk modulus: LAK, Hill's mean"], "in_general": "The cell is strained slightly along each independent direction, its atoms are relaxed, and the elastic constants are read from the stresses, in the ground state's own method and magnetic order. The moduli are Hill's means for a dense polycrystal at 0 K. They say how a perfect crystal gives at first, and nothing of when it yields or breaks. Our DFT code, VASP or ABINIT gives the forces and stresses, and our own scripts fit the constants to them. Outside our DFT code they also relax the atoms, and they correct VASP's stress for its cutoff."}, "notes": ["VASP strained the relaxed crystal, in LAK."], "values": {"bulk_modulus_in_GPa": 26, "shear_modulus_in_GPa": 25, "Young's_modulus_in_GPa": 56}, "structure": {"cell": {"a": 4.169, "b": 9.094, "c": 7.684}, "sites": [["Be", "4a", 0, 0, 0.25], ["Be", "8j", 0.1261, 0.168, 0], ["H", "8j", 0.2118, 0.8062, 0], ["H", "16k", 0.2206, 0.0873, 0.1512]], "relaxed_in": "LAK", "starting_structure": "a measured one from the Crystallography Open Database"}, "notes_on_the_results": {"notes": ["Elastic constants in GPa (atoms relaxed under strains of about 1%, x along a and y in the plane of a and b): C₁₁ = 47.0, C₁₂ = 2.5, C₁₃ = 3.4, C₂₂ = 67.7, C₂₃ = 12.9, C₃₃ = 91.0, C₄₄ = 32.8, C₅₅ = 13.2, C₆₆ = 23.2.", "A polycrystal, by Hill's mean: bulk modulus 25.7 GPa, shear modulus 24.6 GPa, Young's modulus 56.0 GPa, Poisson's ratio 0.14."]}, "run_times": {"this_calculation": ["The learned potential PET-OMat, finite-difference Hessian to precondition DFT's relaxation, 7 runs (18 atoms): 10 to 11 s each on 4 vCPUs (Intel Xeon), summing to 76 s.", "VASP, LAK relaxation in a fixed cell for the elastic constants, 7 runs (18 atoms, 144 k-points): from 58 s (2 steps) to 2.3 min (4 steps) on 16 vCPUs, summing to 13 min.", "Together these used 3.5 vCPU-hours."]}}